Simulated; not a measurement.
{"series": "Ions by the loss of Et from SiH₃₋ₙEtₙ, in the gas", "what_changes": "the number of H ligands that Et replaces, n", "about": "These values are gathered from the members' own records, and the series may have further members that aren't given here. A pair of members is compared in the methods that have both. The methods disagree on it if two put it in opposite orders, each by more than any stated margin, and it's otherwise too close to tell if one is within that margin. Signs are counted likewise. A percentage is null where the mean size is within the margin. Agreement between methods doesn't show that they're right.", "quantities": [{"quantity": "the threshold at 0 K of dissociative attachment, with the electron on what is lost, in eV", "methods_and_checks": ["A threshold is the least energy that an electron has to bring for the parts at rest, with no barrier or resonance calculated, and a negative one means that the step gives out energy. Single points in PySCF, in a triple-zeta basis with diffuse functions (quadruple zeta for CCSD(T)), on ωB97X-D3(BJ) structures, with a shared spin–orbit shift and, unless the value is vertical, zero-point energy. A member may never have been made. Each ion has the lowest form that any start reached. Other isomers weren't searched for, and may lie lower. Thresholds of attachment aren't checked against measurements."], "members": [{"member": "e⁻ + SiH2Et → SiH2 + C2H5⁻", "ωB97M-V": 2.72, "PBE0-D3(BJ)": 3.11, "r²SCAN-D4": 3.15, "B2GP-PLYP-D3(BJ)": 2.96, "CCSD(T)": 2.79}, {"member": "e⁻ + SiHEt2 → SiHEt + C2H5⁻", "ωB97M-V": 2.68, "PBE0-D3(BJ)": 3.03, "r²SCAN-D4": 3.05, "B2GP-PLYP-D3(BJ)": 2.95, "CCSD(T)": 2.8}, {"member": "e⁻ + SiEt3 → SiEt2 + C2H5⁻", "ωB97M-V": 2.64, "PBE0-D3(BJ)": 3.01, "r²SCAN-D4": 3.02, "B2GP-PLYP-D3(BJ)": 2.86, "CCSD(T)": 2.72}], "agreement": {"margin": 0.05, "all methods": {"on_each_member's_sign": {"agree": 3, "disagree": 0}, "on_each_pair's_order": {"agree": 1, "disagree": 0, "too_close_to_tell": 2}}, "PBE0-D3(BJ) against ωB97M-V": {"on_each_member's_sign": {"agree": 3, "disagree": 0}, "on_each_pair's_order": {"agree": 1, "disagree": 0, "too_close_to_tell": 2}, "mean_difference": 0.37, "mean_absolute_difference_as_percent_of_the_mean_size": 13.8, "mean_absolute_difference_in_changes_between_members_as_percent_of_their_mean_size": 50.0}, "r²SCAN-D4 against ωB97M-V": {"on_each_member's_sign": {"agree": 3, "disagree": 0}, "on_each_pair's_order": {"agree": 1, "disagree": 0, "too_close_to_tell": 2}, "mean_difference": 0.393, "mean_absolute_difference_as_percent_of_the_mean_size": 14.7, "mean_absolute_difference_in_changes_between_members_as_percent_of_their_mean_size": 75.0}, "B2GP-PLYP-D3(BJ) against ωB97M-V": {"on_each_member's_sign": {"agree": 3, "disagree": 0}, "on_each_pair's_order": {"agree": 1, "disagree": 0, "too_close_to_tell": 2}, "mean_difference": 0.243, "mean_absolute_difference_as_percent_of_the_mean_size": 9.1, "mean_absolute_difference_in_changes_between_members_as_percent_of_their_mean_size": 62.5}, "CCSD(T) against ωB97M-V": {"on_each_member's_sign": {"agree": 3, "disagree": 0}, "on_each_pair's_order": {"agree": 1, "disagree": 0, "too_close_to_tell": 2}, "mean_difference": 0.09, "mean_absolute_difference_as_percent_of_the_mean_size": 3.4, "mean_absolute_difference_in_changes_between_members_as_percent_of_their_mean_size": 62.5}}}, {"quantity": "the threshold at 0 K of dissociative ionisation, in eV", "methods_and_checks": ["A threshold is the least energy that an electron has to bring for the parts at rest, with no barrier or resonance calculated, and a negative one means that the step gives out energy. Single points in PySCF, in a triple-zeta basis with diffuse functions (quadruple zeta for CCSD(T)), on ωB97X-D3(BJ) structures, with a shared spin–orbit shift and, unless the value is vertical, zero-point energy. A member may never have been made. Each ion has the lowest form that any start reached. Other isomers weren't searched for, and may lie lower. The check that follows covers only the members that are marked as within it. On 16 measured thresholds of dissociative ionisation (of halomethanes, three hydrides and three carbonyls), ωB97M-V is off by a mean of 0.25 eV (2.1%), which passes the limit of 3% that was set beforehand, as do its trends."], "members": [{"member": "e⁻ + SiH2Et → SiH2⁺ + C2H5 + 2 e⁻", "ωB97M-V": 11.52, "PBE0-D3(BJ)": 11.66, "r²SCAN-D4": 11.59, "B2GP-PLYP-D3(BJ)": 11.52, "CCSD(T)": 11.67}, {"member": "e⁻ + SiHEt2 → SiHEt⁺ + C2H5 + 2 e⁻", "ωB97M-V": 10.5, "PBE0-D3(BJ)": 10.52, "r²SCAN-D4": 10.4, "B2GP-PLYP-D3(BJ)": 10.55, "CCSD(T)": 10.68}, {"member": "e⁻ + SiEt3 → SiEt2⁺ + C2H5 + 2 e⁻", "ωB97M-V": 9.93, "PBE0-D3(BJ)": 9.92, "r²SCAN-D4": 9.8, "B2GP-PLYP-D3(BJ)": 9.98, "CCSD(T)": 10.14}], "agreement": {"margin": 0.05, "all methods": {"on_each_member's_sign": {"agree": 3, "disagree": 0}, "on_each_pair's_order": {"agree": 3, "disagree": 0}}, "PBE0-D3(BJ) against ωB97M-V": {"on_each_member's_sign": {"agree": 3, "disagree": 0}, "on_each_pair's_order": {"agree": 3, "disagree": 0}, "mean_difference": 0.05, "mean_absolute_difference_as_percent_of_the_mean_size": 0.5, "mean_absolute_difference_in_changes_between_members_as_percent_of_their_mean_size": 9.4}, "r²SCAN-D4 against ωB97M-V": {"on_each_member's_sign": {"agree": 3, "disagree": 0}, "on_each_pair's_order": {"agree": 3, "disagree": 0}, "mean_difference": -0.0533, "mean_absolute_difference_as_percent_of_the_mean_size": 0.9, "mean_absolute_difference_in_changes_between_members_as_percent_of_their_mean_size": 12.6}, "B2GP-PLYP-D3(BJ) against ωB97M-V": {"on_each_member's_sign": {"agree": 3, "disagree": 0}, "on_each_pair's_order": {"agree": 3, "disagree": 0}, "mean_difference": 0.0333, "mean_absolute_difference_as_percent_of_the_mean_size": 0.3, "mean_absolute_difference_in_changes_between_members_as_percent_of_their_mean_size": 3.1}, "CCSD(T) against ωB97M-V": {"on_each_member's_sign": {"agree": 3, "disagree": 0}, "on_each_pair's_order": {"agree": 3, "disagree": 0}, "mean_difference": 0.18, "mean_absolute_difference_as_percent_of_the_mean_size": 1.7, "mean_absolute_difference_in_changes_between_members_as_percent_of_their_mean_size": 3.8}}}, {"quantity": "the threshold at 0 K of dissociative attachment, with the electron on what remains, in eV", "methods_and_checks": ["A threshold is the least energy that an electron has to bring for the parts at rest, with no barrier or resonance calculated, and a negative one means that the step gives out energy. Single points in PySCF, in a triple-zeta basis with diffuse functions (quadruple zeta for CCSD(T)), on ωB97X-D3(BJ) structures, with a shared spin–orbit shift and, unless the value is vertical, zero-point energy. A member may never have been made. Each ion has the lowest form that any start reached. Other isomers weren't searched for, and may lie lower. Thresholds of attachment aren't checked against measurements."], "members": [{"member": "e⁻ + SiH2Et → SiH2⁻ + C2H5", "ωB97M-V": 1.5, "PBE0-D3(BJ)": 1.48, "r²SCAN-D4": 1.34, "B2GP-PLYP-D3(BJ)": 1.59, "CCSD(T)": 1.5}, {"member": "e⁻ + SiHEt2 → SiHEt⁻ + C2H5", "ωB97M-V": 1.77, "PBE0-D3(BJ)": 1.76, "r²SCAN-D4": 1.61, "B2GP-PLYP-D3(BJ)": 1.83, "CCSD(T)": 1.75}, {"member": "e⁻ + SiEt3 → SiEt2⁻ + C2H5", "ωB97M-V": 1.96, "PBE0-D3(BJ)": 1.97, "r²SCAN-D4": 1.81, "B2GP-PLYP-D3(BJ)": 2.01, "CCSD(T)": 1.94}], "agreement": {"margin": 0.05, "all methods": {"on_each_member's_sign": {"agree": 3, "disagree": 0}, "on_each_pair's_order": {"agree": 3, "disagree": 0}}, "PBE0-D3(BJ) against ωB97M-V": {"on_each_member's_sign": {"agree": 3, "disagree": 0}, "on_each_pair's_order": {"agree": 3, "disagree": 0}, "mean_difference": -0.00667, "mean_absolute_difference_as_percent_of_the_mean_size": 0.8, "mean_absolute_difference_in_changes_between_members_as_percent_of_their_mean_size": 6.5}, "r²SCAN-D4 against ωB97M-V": {"on_each_member's_sign": {"agree": 3, "disagree": 0}, "on_each_pair's_order": {"agree": 3, "disagree": 0}, "mean_difference": -0.157, "mean_absolute_difference_as_percent_of_the_mean_size": 9.0, "mean_absolute_difference_in_changes_between_members_as_percent_of_their_mean_size": 2.2}, "B2GP-PLYP-D3(BJ) against ωB97M-V": {"on_each_member's_sign": {"agree": 3, "disagree": 0}, "on_each_pair's_order": {"agree": 3, "disagree": 0}, "mean_difference": 0.0667, "mean_absolute_difference_as_percent_of_the_mean_size": 3.8, "mean_absolute_difference_in_changes_between_members_as_percent_of_their_mean_size": 8.7}, "CCSD(T) against ωB97M-V": {"on_each_member's_sign": {"agree": 3, "disagree": 0}, "on_each_pair's_order": {"agree": 3, "disagree": 0}, "mean_difference": -0.0133, "mean_absolute_difference_as_percent_of_the_mean_size": 0.8, "mean_absolute_difference_in_changes_between_members_as_percent_of_their_mean_size": 4.3}}}]}